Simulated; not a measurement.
{"formula": "BaSnV2O8", "space_group": "C2/m", "property": "infrared spectrum", "method": {"name": "r²SCAN, from the harmonic vibrations at Γ and the Born charges", "program": "dft", "known_error": "In our tests of r²SCAN on 200 measured infrared and Raman lines of 41 crystals, half of the frequencies were within 1.6% and nine in ten within 7%, soft ones worst, but no intensity was compared with a measurement."}, "notes": ["By symmetry, the optical modes are 9Ag + 6Bg, seen in Raman spectra alone; and 7Au + 11Bu, seen in infrared spectra alone.", "Only a few kinds of bond are examined in naming a mode's motion, so it may also stretch others.", "The lines are at their harmonic, transverse frequencies. Stability away from Γ wasn't calculated. Intensities are areas, averaged over directions and for a mole of the formula as it's written. A relative one has the largest as 100, and is null where symmetry forbids the line. Brackets give the direction of the field that is absorbed. Only the main shares of the kinetic energy are given.", "The values leave out spin–orbit coupling.", "The remaining notes are on the crystal's structure and ground state.", "In our tests on thirteen oxides of pentavalent V, the gap in r²SCAN was from 13% narrower than the measured one to 30% wider, and more often wider."], "structure": {"cell": {"a": 8.68, "b": 5.67, "c": 7.754, "beta": 93.83}, "sites": [["Ba", "2a", 0, 0, 0], ["Sn", "2c", 0, 0, 0.5], ["V", "4i", 0.3736, 0, 0.7109], ["O", "4i", 0.2324, 0, 0.55], ["O", "4i", 0.3087, 0, 0.9066], ["O", "8j", 0.0158, 0.2444, 0.3065]], "relaxed_in": "r²SCAN", "starting_structure": "a calculated one, made by putting other elements into a structure from the Materials Project or the Crystallography Open Database and relaxing it with the learned potential PET-OMat"}, "values": {"infrared_active_lines": 18, "strongest_line_cm-1": 751, "its_intensity_km_per_mol": 3257, "total_intensity_km_per_mol": 9920, "highest_polar_longitudinal_frequency_cm-1": 993, "lines": [{"frequency_cm-1": 37, "symmetry": "Au (∥ b)", "relative_intensity": 1, "raman_active": false, "kinetic_energy": "Ba 60%, O 27%"}, {"frequency_cm-1": 61, "symmetry": "Bu (⊥ b)", "relative_intensity": 1, "raman_active": false, "kinetic_energy": "Ba 70%, Sn 15%"}, {"frequency_cm-1": 113, "symmetry": "Bg", "relative_intensity": null, "raman_active": true, "kinetic_energy": "O 96%", "motion": "turns VO₄ groups"}, {"frequency_cm-1": 124, "symmetry": "Ag", "relative_intensity": null, "raman_active": true, "kinetic_energy": "O 64%, V 36%", "motion": "shifts VO₄ groups"}, {"frequency_cm-1": 125, "symmetry": "Bu (⊥ b)", "relative_intensity": 5, "raman_active": false, "kinetic_energy": "O 44%, Ba 40%"}, {"frequency_cm-1": 133, "symmetry": "Au (∥ b)", "relative_intensity": 0, "raman_active": false, "kinetic_energy": "O 74%, Sn 18%", "motion": "turns VO₄ groups"}, {"frequency_cm-1": 166, "symmetry": "Bg", "relative_intensity": null, "raman_active": true, "kinetic_energy": "O 64%, V 36%", "motion": "shifts VO₄ groups"}, {"frequency_cm-1": 171, "symmetry": "Bu (⊥ b)", "relative_intensity": 1, "raman_active": false, "kinetic_energy": "O 42%, Ba 33%, Sn 24%"}, {"frequency_cm-1": 172, "symmetry": "Ag", "relative_intensity": null, "raman_active": true, "kinetic_energy": "O 57%, V 43%", "motion": "shifts VO₄ groups"}, {"frequency_cm-1": 203, "symmetry": "Au (∥ b)", "relative_intensity": 8, "raman_active": false, "kinetic_energy": "O 88%", "motion": "turns VO₄ groups"}, {"frequency_cm-1": 223, "symmetry": "Bu (⊥ b)", "relative_intensity": 10, "raman_active": false, "kinetic_energy": "Sn 53%, O 25%, V 22%"}, {"frequency_cm-1": 233, "symmetry": "Bg", "relative_intensity": null, "raman_active": true, "kinetic_energy": "O 100%", "motion": "turns VO₄ groups"}, {"frequency_cm-1": 247, "symmetry": "Au (∥ b)", "relative_intensity": 13, "raman_active": false, "kinetic_energy": "O 60%, Sn 34%"}, {"frequency_cm-1": 313, "symmetry": "Ag", "relative_intensity": null, "raman_active": true, "kinetic_energy": "O 74%, V 26%"}, {"frequency_cm-1": 315, "symmetry": "Bu (⊥ b)", "relative_intensity": 1, "raman_active": false, "kinetic_energy": "O 78%", "motion": "bends VO₄ groups"}, {"frequency_cm-1": 336, "symmetry": "Bu (⊥ b)", "relative_intensity": 5, "raman_active": false, "kinetic_energy": "O 60%, V 23%, Sn 17%", "motion": "bends VO₄ groups"}, {"frequency_cm-1": 337, "symmetry": "Au (∥ b)", "relative_intensity": 2, "raman_active": false, "kinetic_energy": "O 83%, V 16%", "motion": "bends VO₄ groups"}, {"frequency_cm-1": 357, "symmetry": "Ag", "relative_intensity": null, "raman_active": true, "kinetic_energy": "O 84%, V 16%", "motion": "bends VO₄ groups"}, {"frequency_cm-1": 384, "symmetry": "Ag", "relative_intensity": null, "raman_active": true, "kinetic_energy": "O 91%", "motion": "bends VO₄ groups"}, {"frequency_cm-1": 386, "symmetry": "Bg", "relative_intensity": null, "raman_active": true, "kinetic_energy": "O 87%", "motion": "bends VO₄ groups"}, {"frequency_cm-1": 398, "symmetry": "Bu (⊥ b)", "relative_intensity": 9, "raman_active": false, "kinetic_energy": "O 79%"}, {"frequency_cm-1": 427, "symmetry": "Bg", "relative_intensity": null, "raman_active": true, "kinetic_energy": "O 87%", "motion": "bends VO₄ groups"}, {"frequency_cm-1": 457, "symmetry": "Ag", "relative_intensity": null, "raman_active": true, "kinetic_energy": "O 93%", "motion": "bends VO₄ groups"}, {"frequency_cm-1": 468, "symmetry": "Au (∥ b)", "relative_intensity": 0, "raman_active": false, "kinetic_energy": "O 73%, V 18%", "motion": "bends VO₄ groups"}, {"frequency_cm-1": 481, "symmetry": "Bu (⊥ b)", "relative_intensity": 7, "raman_active": false, "kinetic_energy": "O 71%, V 17%", "motion": "bends VO₄ groups"}, {"frequency_cm-1": 715, "symmetry": "Bg", "relative_intensity": null, "raman_active": true, "kinetic_energy": "O 66%, V 34%", "motion": "stretches V–O antisymmetrically"}, {"frequency_cm-1": 751, "symmetry": "Au (∥ b)", "relative_intensity": 100, "raman_active": false, "kinetic_energy": "O 69%, V 31%", "motion": "stretches V–O antisymmetrically"}, {"frequency_cm-1": 782, "symmetry": "Ag", "relative_intensity": null, "raman_active": true, "kinetic_energy": "O 71%, V 29%", "motion": "stretches V–O antisymmetrically"}, {"frequency_cm-1": 804, "symmetry": "Bu (⊥ b)", "relative_intensity": 57, "raman_active": false, "kinetic_energy": "O 79%, V 21%", "motion": "stretches V–O antisymmetrically"}, {"frequency_cm-1": 879, "symmetry": "Bu (⊥ b)", "relative_intensity": 66, "raman_active": false, "kinetic_energy": "O 67%, V 33%", "motion": "stretches V–O antisymmetrically"}, {"frequency_cm-1": 928, "symmetry": "Ag", "relative_intensity": null, "raman_active": true, "kinetic_energy": "O 97%", "motion": "stretches V–O symmetrically"}, {"frequency_cm-1": 935, "symmetry": "Bu (⊥ b)", "relative_intensity": 19, "raman_active": false, "kinetic_energy": "O 93%", "motion": "stretches V–O"}, {"frequency_cm-1": 960, "symmetry": "Ag", "relative_intensity": null, "raman_active": true, "kinetic_energy": "O 69%, V 31%", "motion": "stretches V–O antisymmetrically"}]}, "ground_state": {"method": "r²SCAN", "program": "dft", "energy_above_hull_meV_per_atom": 0, "magnetic_order": "none"}, "notes_on_the_results": {"notes": ["The Born charges, as means over directions and each element's atoms, are 2.83 for Ba, 4.99 for Sn, 3.62 for V and −1.88 for O. A line's dipole needn't follow from the mean Born charges, since their principal values run from −3.94 to −0.82 for O."]}, "run_times": {"this_property": ["r²SCAN DFPT Γ-point phonons, permittivity and Born charges with their ground state (12 atoms, 48 k-points, further k-points of its own for the field's response): 24 s on 16 vCPUs (AMD EPYC)."]}}